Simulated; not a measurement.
{"formula": "C6H6N2O8U", "space_group": "Pc", "property": "electric field gradients and quadrupole couplings", "method": {"name": "r²SCAN+rVV10", "program": "dft", "known_error": "In our tests on 74 crystals, 83 quadrupole couplings of various elements lay typically 10% from the measured ones, and within 25% four times in five, though small ones can be far off."}, "notes": ["The gradients are for atoms at rest. Vzz is the tensor's principal value of largest size. A coupling is the size of eQVzz/h, for the isotope's tabulated quadrupole moment Q (Stone, IAEA, INDC(NDS)-0833, 2021). A site's number counts its element's sites in the structure's order. The gradients are calculated with harder PAW data than usual, which can change the gradients at elements other than U by about a tenth.", "Spin–orbit coupling is left out, which can move the gradients at and beside U. In our tests it moved some heavy elements' by next to nothing, and Bi's in Bi₂Se₃ by over half.", "Our tests had no ²H, and no ¹⁴N in a molecule. Where water or a CH₃, NH₃ or NH₄ group turns, a measured coupling is an average, and can be far smaller.", "The remaining notes are on the crystal's structure and ground state.", "Where empty 5f levels set the gap, that in r²SCAN+rVV10 can be far narrower than a hybrid functional's, and we haven't tested it against measurement.", "With spin–orbit coupling a gap in r²SCAN+rVV10 is usually too narrow, so it needn't be nearer the real one than the gap without."], "caution": "Some of these results are doubtful; see the notes after them.", "structure": {"cell": {"a": 5.319, "b": 6.225, "c": 14.466, "beta": 99.02}, "sites": [["U", "2a", -0.0072, 0.1988, -0.0005], ["C", "2a", 0.0677, 0.3045, 0.7827], ["C", "2a", 0.2048, 0.0953, 0.7915], ["C", "2a", 0.3156, 0.2068, 0.3775], ["C", "2a", 0.3531, 0.03, 0.7255], ["C", "2a", 0.3682, 0.1529, 0.6362], ["C", "2a", 0.4705, 0.2688, 0.3129], ["O", "2a", 0.0914, 0.4183, 0.7144], ["O", "2a", 0.1843, 0.1156, 0.5686], ["O", "2a", 0.2867, 0.3362, 0.0294], ["O", "2a", 0.5549, 0.2661, 0.6334], ["O", "2a", 0.7014, 0.0598, 0.9692], ["O", "2a", 0.8161, 0.4405, 0.5113], ["O", "2a", 0.8933, 0.231, 0.1522], ["O", "2a", 0.9436, 0.351, 0.8484], ["N", "2a", 0.1886, 0.0219, 0.3678], ["N", "2a", 0.4916, 0.1491, 0.2383], ["H", "2a", 0.3037, 0.3021, 0.4392], ["H", "2a", 0.5853, 0.4136, 0.3231], ["H", "2a", 0.6852, 0.4015, 0.55], ["H", "2a", 0.7295, 0.1981, 0.1754], ["H", "2a", 0.9512, 0.3361, 0.531], ["H", "2a", 0.9616, 0.3675, 0.1844]], "relaxed_in": "r²SCAN+rVV10", "starting_structure": "a measured one from the Crystallography Open Database"}, "values": {"sites": {"U": {"Vzz_1e21_V_per_m2": 109, "asymmetry": 0.3, "Vzz_axis": "towards a neighbouring O"}, "C1": {"Vzz_1e21_V_per_m2": 4.32, "asymmetry": 0.29}, "C2": {"Vzz_1e21_V_per_m2": 2.82, "asymmetry": 0.58}, "C3": {"Vzz_1e21_V_per_m2": 3.96, "asymmetry": 0.66}, "C4": {"Vzz_1e21_V_per_m2": 3.74, "asymmetry": 0.37}, "C5": {"Vzz_1e21_V_per_m2": 4.46, "asymmetry": 0.41}, "C6": {"Vzz_1e21_V_per_m2": 4.3, "asymmetry": 0.55}, "O1": {"Vzz_1e21_V_per_m2": -12.3, "asymmetry": 0.42, "isotope": "17O", "quadrupole_coupling_size_MHz": 7.62, "highest_NQR_line_MHz": 2.21}, "O2": {"Vzz_1e21_V_per_m2": 11.0, "asymmetry": 0.94, "isotope": "17O", "quadrupole_coupling_size_MHz": 6.82, "highest_NQR_line_MHz": 1.82}, "O3": {"Vzz_1e21_V_per_m2": -0.18, "asymmetry": 0.93, "isotope": "17O", "quadrupole_coupling_size_MHz": 0.112, "highest_NQR_line_MHz": 0.03}, "O4": {"Vzz_1e21_V_per_m2": -13.4, "asymmetry": 0.19, "isotope": "17O", "quadrupole_coupling_size_MHz": 8.28, "highest_NQR_line_MHz": 2.47}, "O5": {"Vzz_1e21_V_per_m2": 0.25, "asymmetry": 0.97, "isotope": "17O", "quadrupole_coupling_size_MHz": 0.156, "highest_NQR_line_MHz": 0.041}, "O6": {"Vzz_1e21_V_per_m2": -12.9, "asymmetry": 0.7, "isotope": "17O", "quadrupole_coupling_size_MHz": 8.02, "highest_NQR_line_MHz": 2.23}, "O7": {"Vzz_1e21_V_per_m2": -10.8, "asymmetry": 0.66, "isotope": "17O", "quadrupole_coupling_size_MHz": 6.7, "highest_NQR_line_MHz": 1.87}, "O8": {"Vzz_1e21_V_per_m2": -10.6, "asymmetry": 0.92, "isotope": "17O", "quadrupole_coupling_size_MHz": 6.56, "highest_NQR_line_MHz": 1.76}, "N1": {"Vzz_1e21_V_per_m2": -7.96, "asymmetry": 0.46, "isotope": "14N", "quadrupole_coupling_size_MHz": 3.93, "highest_NQR_line_MHz": 3.4}, "N2": {"Vzz_1e21_V_per_m2": -9.18, "asymmetry": 0.37, "isotope": "14N", "quadrupole_coupling_size_MHz": 4.54, "highest_NQR_line_MHz": 3.83}, "H1": {"Vzz_1e21_V_per_m2": 2.66, "asymmetry": 0.07, "isotope": "2H", "quadrupole_coupling_size_MHz": 0.184, "highest_NQR_line_MHz": 0.141}, "H2": {"Vzz_1e21_V_per_m2": 2.56, "asymmetry": 0.08, "isotope": "2H", "quadrupole_coupling_size_MHz": 0.177, "highest_NQR_line_MHz": 0.136}, "H3": {"Vzz_1e21_V_per_m2": 2.97, "asymmetry": 0.12, "isotope": "2H", "quadrupole_coupling_size_MHz": 0.206, "highest_NQR_line_MHz": 0.16}, "H4": {"Vzz_1e21_V_per_m2": 2.52, "asymmetry": 0.16, "isotope": "2H", "quadrupole_coupling_size_MHz": 0.174, "highest_NQR_line_MHz": 0.137}, "H5": {"Vzz_1e21_V_per_m2": 3.5, "asymmetry": 0.12, "isotope": "2H", "quadrupole_coupling_size_MHz": 0.242, "highest_NQR_line_MHz": 0.189}, "H6": {"Vzz_1e21_V_per_m2": 2.3, "asymmetry": 0.17, "isotope": "2H", "quadrupole_coupling_size_MHz": 0.159, "highest_NQR_line_MHz": 0.126}}}, "ground_state": {"method": "r²SCAN+rVV10", "program": "dft", "energy_above_hull_meV_per_atom": 168, "magnetic_order": "none"}, "notes_on_the_results": {"notes": ["Where the asymmetry is near 1, Vzz's sign and axis say little."]}, "run_times": {"this_property": ["r²SCAN+rVV10 single point with electric field gradients (46 atoms, 80 k-points, 800 eV cutoff): 2.1 min on 16 vCPUs (AMD EPYC)."]}}